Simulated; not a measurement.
{"formula": "Zr6Pt7Al16", "space_group": "Fm-3m", "property": "surface energy and work function", "of": {"face": "(1 1 1)", "terminations": ["3 Zr, with 3 Al at 0.14 Å beneath it as cut", "3 Al, with Pt4Al2 at 0.86 Å beneath it as cut"]}, "method": {"name": "r²SCAN on a slab", "program": "dft", "known_error": "In our r²SCAN tests, work functions were 0.2 eV too low on average and up to 0.7 (37 faces of 16 crystals), and five elements' mean surface energies within 21% of measurement; compounds' are untested."}, "notes": ["The surface stress is rough: in our test on one face of a metal, it went from 0.8 to 1.9 N/m with the mesh and the thickness.", "The cut breaks 18.2 Al–Al (2.76 to 2.97 Å), 18.2 Zr–Al (2.91 to 3.18 Å), 10.6 Pt–Al (2.52 to 2.71 Å) and 9.1 Zr–Pt (3.19 Å) bonds per nm², for the two new faces together.", "The slab's two sides differ, so its energy and stress are their means, and any pair of numbers is in the order of the terminations.", "The slab is bare and stoichiometric. A learned potential (PET-OMat) chose its cut and starting positions, from which r²SCAN relaxed it, with its middle held. A reconstruction may have been missed, and no other thickness was tried.", "The values leave out spin–orbit coupling."], "structure": {"cell": {"a": 12.353}, "sites": [["Zr", "24e", 0.3137, 0, 0], ["Pt", "4a", 0, 0, 0], ["Pt", "24d", 0, 0.25, 0.25], ["Al", "32f", 0.1202, 0.1202, 0.1202], ["Al", "32f", 0.3341, 0.3341, 0.3341]], "relaxed_in": "r²SCAN", "starting_structure": "a calculated one from the Materials Project", "slab": {"atoms": 58, "thickness_A": 14.3, "surface_cell": {"a": 8.74, "b": 8.74, "gamma": 120.0}}}, "values": {"mean_surface_energy_J_per_m2": 1.71, "work_function_eV": [4.08, 4.64], "mean_tensile_surface_stress_averaged_over_directions_N_per_m": 2.4, "outer_atoms_move_out_from_slab_middle_A": [{"Zr": -0.11}, {"Al": -0.17}]}, "ground_state": {"method": "r²SCAN", "program": "dft", "energy_above_hull_meV_per_atom": 0, "magnetic_order": "none"}, "run_times": {"this_property": ["The learned potential PET-OMat, first guess at the structure, which DFT may not use (29 atoms): 10 s on 4 vCPUs (AMD EPYC).", "The learned potential PET-OMat, screening and relaxations of candidate slabs, 4 runs: from 50 s (at most 112 atoms, 1 face) to 2.7 min (at most 200 atoms, 3 faces) on 16 vCPUs, summing to 5.8 min.", "r²SCAN relaxation in a fixed cell, 3 runs (cell with vacuum): from 53 s (58 atoms, 25 k-points, 5 steps) to 2.0 min (87 atoms, 15 k-points, 6 steps) on 16 vCPUs (AMD EPYC), summing to 4.0 min.", "r²SCAN single point, 6 runs: from 46 s (58 atoms, 49 k-points, cell with vacuum) to 1.7 min (87 atoms, 35 k-points, cell with vacuum) on 16 vCPUs (AMD EPYC), summing to 6.3 min.", "Together these used 4.3 vCPU-hours.", "These runs were for 3 cuts of its faces together."]}}